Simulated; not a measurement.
{"material": "amorphous SiO₂/largely crystalline HfO₂ with an oxide layer of 75% Y and 25% W", "family": "dipole layers between amorphous silica and largely crystalline hafnia", "design": {"dopant": "Y", "codopant": "W", "share": 25}, "added_cations_1e14_per_cm2": {"W": 1.81, "Y": 5.44}, "method": "Learned potentials made this structure. NEP89 quenched the two films, and PET-MAD relaxed them, and then, with every mass set to 25 u, melted the middle of the stack at 5000 K, held it at 3200 K for 4.5 ps, cooled it to 1400 K in 9 ps and then to 100 K, and relaxed it. r²SCAN at 500 eV (PAW, Γ point, dipole correction) then relaxed it for up to 12 steps, towards 0.12 eV/Å. Atoms tagged 0 stayed where the potentials put them, and those tagged 2 moved as one body. The undoped stacks' and crystalline oxides' values were calculated beforehand in the DFT code, with the same PAW files. A threshold shift is the vacuum step of a blank, which is the same stack with a layer of HfO₂, less this stack's.", "check_against_measurements": "This method missed its check: for six elements, differences between mean shifts were 0.32 V off, where 0.25 was allowed and predicting no change gives 0.44. That supports a large change's direction, and not its size. The other quantities are unchecked. No measured shift was compared for W. Measured with Y alone, in other stacks: −0.14 V for 0.1 nm of its oxide, and −0.22 V for 0.7 nm (Zheng et al., IEEE Transactions on Electron Devices, 2022).", "limits": "There is no silicon channel, gate metal or fixed charge, and the layer was put at the interface by hand. The potentials have no explicit long-range electrostatics. PET-MAD's energies favour large dipoles more than r²SCAN's do, so it probably exaggerates differences between layers. The slab's free faces can set its gap. The melt's height is fixed by an assumed volume for each oxide, which the added thickness mostly repeats.", "note": "This is one small glass. Its step scatters from glass to glass by 0.6 to 1.2 V, depending on the layer, so only the mean of many is a prediction. A state's shares are as the DFT code divides it among the atoms, and another division would give other shares.", "zero_of_the_shifts": "The blank only adds HfO₂ to HfO₂, which should shift nothing, yet its vacuum step lies 0.26 ± 0.05 V from that of the stack with no layer, for an unknown cause. So the zero of these shifts is unsure by about that much, and those from the blank were mostly more negative than the measured ones.", "threshold_shift_of_all_cells_V": {"mean": -0.401, "standard_error": 0.072, "cells": 128, "mean_from_the_stack_with_no_layer": -0.137}, "r2SCAN": {"vacuum_step_hafnia_less_silica_eV": 0.051, "slab_gap_eV": 2.758, "highest_filled_state_shares": {"O": 0.95, "Si": 0.0, "Hf": 0.05, "Y": 0.0, "W": 0.0}, "lowest_empty_state_shares": {"O": 0.4, "Si": 0.01, "Hf": 0.04, "Y": 0.03, "W": 0.53}, "threshold_shift_V": -1.6, "largest_force_left_eV_per_angstrom": 0.099, "dopants": {"W": {"effective_coordination_number": 4.9, "oxygen_bond_angstrom": 1.866, "share_of_its_oxygens_on_Si": 0.18, "share_of_its_oxygens_on_Hf": 0.55}, "Y": {"effective_coordination_number": 5.04, "oxygen_bond_angstrom": 2.264, "share_of_its_oxygens_on_Si": 0.48, "share_of_its_oxygens_on_Hf": 0.43}}, "Si_O_Si_bridges": 43, "oxygens_on_one_Si": 10, "O_O_bonds": 0}, "structure_from_the_learned_potentials": {"cell_angstrom": [10.5, 10.5, 30.0], "elements": "O O Si O O O O O O O Si O O O Si Si O O Si Si O O Si Si O O Si O Si Si O Si Si Si Si Si O Si Si O Si O Si O O O O O Si O O O O O O Si O O O O O O O Si O O Si O O O O O Hf O O Hf O O O O O Hf Hf Hf O Hf O O O O Hf O O O Hf O O Hf Hf O O O O O O O Hf O O O Hf Hf Hf O O O O O O O O Hf O O O Hf Hf Hf O Hf O Hf O O Hf O O O O Hf Hf Hf O O O O O Y O O O O Y O O O Y O Y O Y O O Y W W O", "tags": "01011101001011010000100101111100011100000000010100001111011111011111100021121221221111222221221111221121121221112112212122112112122221121122122111111111111111111111111", "positions_angstrom": [[8.918, 8.432, 8.503], [3.573, 10.494, 12.685], [9.775, 1.052, 7.269], [7.528, 2.102, 10.766], [1.229, 9.118, 12.865], [5.584, 0.252, 11.151], [4.837, 8.443, 8.101], [6.133, 6.141, 12.396], [6.283, 1.078, 8.717], [0.777, 1.049, 6.682], [4.764, 6.675, 11.672], [5.702, 6.305, 5.672], [2.828, 9.426, 14.952], [4.924, 6.593, 10.074], [7.134, 6.383, 6.545], [2.249, 10.141, 13.605], [3.78, 4.45, 5.418], [2.109, 9.531, 5.557], [1.842, 8.138, 6.398], [5.511, 2.351, 8.071], [4.621, 8.275, 11.998], [2.535, 3.349, 7.371], [4.111, 5.93, 6.068], [8.539, 3.408, 10.544], [6.579, 3.515, 7.848], [9.222, 9.973, 13.036], [0.324, 1.585, 10.102], [3.475, 5.768, 12.084], [10.44, 9.669, 12.013], [8.614, 8.517, 10.072], [4.159, 5.885, 7.692], [8.142, 3.76, 7.57], [2.794, 3.078, 8.94], [1.433, 2.714, 13.82], [3.056, 4.206, 11.645], [7.748, 6.152, 11.977], [8.94, 2.442, 6.97], [2.239, 0.499, 6.255], [9.228, 8.556, 6.912], [8.087, 7.658, 6.143], [5.133, 6.892, 8.535], [8.111, 5.044, 6.545], [3.501, 2.99, 6.107], [4.367, 2.756, 9.14], [4.866, 2.257, 6.597], [10.018, 2.802, 10.834], [2.849, 6.98, 5.749], [6.62, 4.048, 17.105], [3.508, 9.333, 8.43], [3.264, 0.193, 7.536], [6.653, 6.576, 8.087], [2.259, 8.384, 7.967], [7.799, 9.924, 10.249], [10.013, 8.599, 10.891], [10.388, 2.971, 14.327], [4.331, 9.771, 11.416], [0.204, 7.961, 6.455], [2.622, 4.269, 10.06], [4.338, 3.317, 12.028], [7.179, 10.49, 18.491], [7.854, 7.225, 10.727], [5.256, 8.572, 20.019], [8.663, 4.085, 9.081], [6.826, 0.71, 10.21], [3.488, 9.667, 10.024], [8.104, 4.593, 11.553], [6.955, 2.748, 16.24], [1.762, 1.947, 9.476], [8.654, 6.547, 13.239], [9.102, 10.183, 6.66], [2.8, 1.732, 5.324], [9.939, 0.973, 8.889], [10.401, 8.125, 24.249], [6.371, 8.397, 15.039], [8.815, 3.094, 20.272], [6.9, 2.877, 24.251], [0.736, 3.161, 19.427], [1.653, 4.17, 24.623], [3.4, 1.402, 22.862], [5.243, 0.529, 21.107], [10.399, 9.376, 22.665], [3.4, 2.875, 24.249], [7.033, 4.095, 20.593], [10.088, 7.593, 20.811], [0.093, 7.375, 15.51], [8.342, 6.681, 17.875], [8.651, 1.731, 24.676], [3.4, 6.652, 22.864], [6.902, 6.652, 22.863], [8.649, 9.42, 24.623], [8.651, 5.539, 23.151], [8.634, 0.437, 21.024], [10.401, 6.654, 22.86], [1.649, 1.729, 24.674], [1.957, 7.689, 16.134], [7.3, 5.517, 19.193], [2.479, 8.641, 17.706], [10.266, 1.616, 20.404], [3.401, 8.126, 24.251], [5.15, 1.729, 24.675], [6.354, 7.339, 17.729], [1.16, 5.55, 20.536], [10.4, 1.403, 22.863], [6.33, 0.823, 14.029], [8.268, 8.32, 20.377], [5.151, 6.979, 24.675], [4.908, 3.271, 18.011], [6.9, 9.375, 22.667], [10.4, 4.126, 22.669], [3.386, 6.802, 19.651], [5.438, 6.645, 19.432], [6.896, 9.769, 20.512], [6.902, 8.124, 24.25], [4.686, 4.472, 15.228], [9.998, 0.592, 18.568], [5.146, 4.17, 24.624], [8.647, 4.172, 24.625], [1.475, 5.085, 14.815], [6.901, 1.402, 22.864], [1.939, 5.826, 17.257], [8.653, 6.979, 24.676], [5.15, 0.289, 23.15], [8.869, 5.595, 21.118], [1.619, 0.993, 21.066], [3.4, 4.126, 22.666], [3.534, 1.551, 20.59], [9.966, 4.683, 19.57], [1.649, 0.29, 23.148], [3.508, 3.335, 19.677], [5.15, 5.54, 23.151], [5.15, 9.42, 24.624], [8.649, 0.291, 23.15], [6.9, 4.124, 22.668], [5.441, 5.389, 21.013], [2.98, 8.845, 19.589], [1.648, 9.42, 24.622], [1.206, 8.636, 20.382], [4.559, 5.262, 18.085], [3.401, 9.374, 22.666], [10.401, 2.876, 24.251], [2.536, 5.042, 19.114], [1.65, 5.54, 23.151], [1.649, 6.979, 24.676], [5.99, 2.772, 19.574], [3.563, 6.62, 15.525], [5.498, 1.909, 16.402], [2.801, 2.976, 14.723], [9.793, 5.09, 15.344], [9.027, 10.322, 15.633], [1.475, 1.054, 13.781], [8.061, 6.373, 15.878], [9.486, 4.873, 17.523], [5.835, 6.347, 15.884], [0.493, 0.481, 11.247], [8.838, 8.712, 17.46], [10.009, 6.792, 19.014], [5.112, 2.738, 13.869], [8.178, 1.794, 16.702], [8.623, 1.36, 14.152], [2.89, 3.549, 17.225], [8.669, 8.258, 14.712], [3.43, 0.282, 19.166], [1.76, 3.549, 12.443], [5.194, 10.059, 15.242], [8.688, 0.013, 17.508], [2.917, 4.738, 15.814], [7.308, 3.202, 14.706]]}, "structure_after_r2SCAN": {"cell_angstrom": [10.5, 10.5, 30.0], "elements": "O O Si O O O O O O O Si O O O Si Si O O Si Si O O Si Si O O Si O Si Si O Si Si Si Si Si O Si Si O Si O Si O O O O O Si O O O O O O Si O O O O O O O Si O O Si O O O O O Hf O O Hf O O O O O Hf Hf Hf O Hf O O O O Hf O O O Hf O O Hf Hf O O O O O O O Hf O O O Hf Hf Hf O O O O O O O O Hf O O O Hf Hf Hf O Hf O Hf O O Hf O O O O Hf Hf Hf O O O O O Y O O O O Y O O O Y O Y O Y O O Y W W O", "tags": "01011101001011010000100101111100011100000000010100001111011111011111100021121221221111222221221111221121121221112112212122112112122221121122122111111111111111111111111", "positions_angstrom": [[8.918, 8.432, 8.503], [3.487, 10.613, 12.54], [9.775, 1.052, 7.269], [7.505, 2.155, 10.766], [1.148, 9.316, 12.99], [5.594, 0.279, 11.14], [4.837, 8.443, 8.101], [6.142, 6.207, 12.387], [6.283, 1.078, 8.717], [0.777, 1.049, 6.682], [4.776, 6.756, 11.664], [5.702, 6.305, 5.672], [2.902, 9.766, 14.919], [4.952, 6.611, 10.073], [7.134, 6.383, 6.545], [2.24, 10.386, 13.572], [3.78, 4.45, 5.418], [2.109, 9.531, 5.557], [1.842, 8.138, 6.398], [5.511, 2.351, 8.071], [4.633, 8.351, 11.973], [2.535, 3.349, 7.371], [4.111, 5.93, 6.068], [8.529, 3.451, 10.556], [6.579, 3.515, 7.848], [9.17, 10.252, 12.917], [0.321, 1.616, 10.087], [3.451, 5.892, 12.034], [10.427, 9.807, 12.012], [8.631, 8.564, 10.079], [4.159, 5.885, 7.692], [8.142, 3.76, 7.57], [2.794, 3.078, 8.94], [1.449, 2.982, 13.776], [3.036, 4.343, 11.565], [7.762, 6.225, 11.979], [8.94, 2.442, 6.97], [2.239, 0.499, 6.255], [9.228, 8.556, 6.912], [8.087, 7.658, 6.143], [5.133, 6.892, 8.535], [8.111, 5.044, 6.545], [3.501, 2.99, 6.107], [4.367, 2.756, 9.14], [4.866, 2.257, 6.597], [9.99, 2.799, 10.848], [2.849, 6.98, 5.749], [6.763, 4.569, 16.889], [3.508, 9.333, 8.43], [3.264, 0.193, 7.536], [6.653, 6.576, 8.087], [2.259, 8.384, 7.967], [7.817, 9.972, 10.221], [10.006, 8.674, 10.937], [10.415, 3.267, 14.27], [4.314, 9.836, 11.389], [0.204, 7.961, 6.455], [2.616, 4.338, 9.975], [4.312, 3.447, 11.926], [7.284, 11.044, 18.335], [7.856, 7.277, 10.709], [5.409, 9.146, 19.901], [8.663, 4.085, 9.081], [6.83, 0.744, 10.217], [3.48, 9.69, 10.0], [8.122, 4.661, 11.546], [7.057, 3.223, 16.079], [1.747, 1.983, 9.458], [8.679, 6.674, 13.21], [9.102, 10.183, 6.66], [2.8, 1.732, 5.324], [9.939, 0.973, 8.889], [10.552, 8.779, 24.123], [6.398, 8.743, 14.881], [9.003, 3.71, 20.188], [7.052, 3.531, 24.126], [0.938, 3.757, 19.314], [1.805, 4.824, 24.498], [3.552, 2.056, 22.736], [5.394, 1.137, 20.973], [10.55, 10.031, 22.54], [3.552, 3.53, 24.124], [7.201, 4.696, 20.479], [10.195, 8.178, 20.686], [0.097, 7.76, 15.46], [8.496, 7.209, 17.747], [8.802, 2.386, 24.55], [3.552, 7.307, 22.738], [7.053, 7.306, 22.738], [8.8, 10.074, 24.498], [8.802, 6.194, 23.025], [8.77, 1.056, 20.881], [10.553, 7.308, 22.734], [1.801, 2.384, 24.548], [1.97, 8.064, 16.086], [7.443, 6.079, 19.054], [2.496, 9.102, 17.606], [10.4, 2.192, 20.249], [3.552, 8.78, 24.125], [5.301, 2.384, 24.549], [6.487, 7.902, 17.59], [1.347, 6.126, 20.432], [10.551, 2.057, 22.737], [6.294, 1.168, 13.991], [8.395, 8.924, 20.248], [5.302, 7.634, 24.55], [5.077, 3.794, 17.908], [7.051, 10.03, 22.541], [10.551, 4.781, 22.543], [3.548, 7.344, 19.496], [5.59, 7.229, 19.307], [7.023, 10.367, 20.404], [7.053, 8.779, 24.125], [4.709, 4.888, 15.063], [10.112, 1.191, 18.403], [5.298, 4.825, 24.498], [8.798, 4.826, 24.5], [1.478, 5.464, 14.766], [7.052, 2.057, 22.738], [2.044, 6.235, 17.196], [8.804, 7.634, 24.55], [5.302, 0.944, 23.025], [9.033, 6.237, 20.986], [1.736, 1.546, 20.926], [3.552, 4.78, 22.54], [3.649, 2.06, 20.458], [10.151, 5.268, 19.464], [1.8, 0.944, 23.022], [3.715, 3.841, 19.572], [5.302, 6.194, 23.025], [5.301, 10.074, 24.498], [8.8, 0.945, 23.025], [7.051, 4.779, 22.542], [5.598, 5.983, 20.886], [3.089, 9.359, 19.458], [1.8, 10.075, 24.496], [1.352, 9.184, 20.288], [4.734, 5.782, 17.946], [3.552, 10.029, 22.54], [10.552, 3.53, 24.126], [2.706, 5.537, 19.042], [1.801, 6.194, 23.025], [1.8, 7.634, 24.55], [6.23, 3.36, 19.428], [3.59, 7.018, 15.436], [5.619, 2.402, 16.331], [2.812, 3.331, 14.653], [9.788, 5.47, 15.22], [8.977, 10.687, 15.498], [1.516, 1.327, 13.729], [8.113, 6.815, 15.791], [9.616, 5.4, 17.43], [5.893, 6.72, 15.857], [0.605, 0.512, 11.191], [9.021, 9.242, 17.448], [10.17, 7.35, 18.895], [5.139, 3.088, 13.809], [8.313, 2.285, 16.485], [8.621, 1.718, 14.037], [3.058, 3.982, 17.128], [8.667, 8.61, 14.587], [3.569, 0.792, 19.029], [1.725, 3.751, 12.356], [5.259, 10.393, 15.271], [8.796, 0.518, 17.386], [2.963, 5.134, 15.707], [7.34, 3.591, 14.509]]}, "run_times": ["melt and quench of 2 cells with the learned potential PET-MAD, 64 runs (167 atoms): 2,083 to 6,681 s each on 4 vCPUs (AMD EPYC, Intel Xeon).", "r²SCAN relaxation, 128 runs (167 atoms): 107 to 625 s each on 16 vCPUs (AMD EPYC, Intel Xeon).", "HSE06 single point, 4 runs (167 atoms): 434 to 575 s each on 16 vCPUs (AMD EPYC)."]}